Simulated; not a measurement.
{"step": "Al(CH3)2Cl* → Al(CH3)2* + Cl*", "covered_by": "tmm*, 2 in the cell, or 1.9 a nm²", "abbreviations": {"tmm": "trimethylenemethane, C4H6"}, "face": "RuAl(100)", "about": "Part of a network of reactions for the thermal atomic layer deposition of RuAl on itself. The slab was cut from the crystal at rev-vdW-DF2's lattice (a = 2.993 Å), and is 8.8 Å thick, with its lowest 57% of atoms held and Al outermost. In rev-vdW-DF2 it had the lowest surface energy of 8 endings of 5 low-index faces that aren't polar, each in its smallest cell, at chemical potentials midway between those of the film's equilibria with its two neighbouring solids. In rev-vdW-DF2's tests of this slab with Cl, CO and an adatom, a finer k-mesh than the energies' moved an energy of adsorption by up to 0.02 eV (0.9%), a wider cell (where the site was the same) by 0.02 eV (0.9%), and more held layers by 0.02 eV (1.2%), where the percentages are of those energies' mean size.", "method": "Plane-wave PAW DFT in our DFT code. rev-vdW-DF2 made the structures and vibrations, from starts that learned potentials proposed, and r²SCAN+rVV10, optB88-vdW and RPBE are single points on those structures. optB88-vdW is close kin to rev-vdW-DF2, so their agreement shows little. RPBE has no dispersion, so it binds large fragments too weakly, to the slab and to each other. A star marks what is adsorbed. Energies are electronic, with no zero-point energy unless they say so. PET-MAD ran with D3 dispersion. The slab is Al48Ru36, with its lowest 48 atoms held, in a cell of 1.07 nm² by 25 Å, with a dipole correction. Its k-mesh is 2×2 shifted for structures and 3×3 for energies, which are extrapolated from a Gaussian smearing of 0.2 eV. Each energy had a search for lower electronic states. rev-vdW-DF2's also tested for a magnet, and the other methods have spin only where it found one. In a bond or a structure the slab's atoms are marked (s) and the layer's (l), and z is from the slab's highest atom under the layer alone. Atoms count as bonded within 1.22 times the sum of their covalent radii plus 0.1 Å, and hollows of different stacking aren't told apart. Wavenumbers are with the slab held still, so by the reduced mass the stretch of a bond to one of its atoms is too low, by up to about half where that atom is much the lighter. The layer is held still too, so the stretch of a heavy atom's bond to one of its light atoms can be several times too low. The layer's copies are spectators, and whatever the equation names is added to them. Every structure has that same count, which stay whole on the slab but are arranged anew, and its energy is taken against the layer alone, as its own search arranged it, which needn't be the lowest way. What is added can squeeze the spectators into the rest of a small cell, which can cost more than on a wide face at this coverage. Only a metal atom that is added, bare or in a complex, may bond to spectators, and not if one of its ligands is their like. Any other bond to one counts as another species, and so as another step. Whether such a layer would form, or last at a process's temperature, isn't tested here. Each reactant and product is at its lowest found, in a cell of its own with the whole layer. But Al(CH3)2Cl* was sought by landing the free molecule, so a lower form may lie behind a barrier. A path may pass through such a form, and the values still count from the given one.", "the_layer_alone_in_rev-vdW-DF2": {"copies_by_their_bonds": {"C to 1 Al (×3)": 2}}, "search": "The learned potential PET-MAD began 18 scans and 40 guesses with the bonds half made, tried tops in 64 further arrangements of the spectators, and refined the lowest. DFT tried 4 of its lowest paths, and a lower one may exist. Moves between sites, of the spectators too, are taken to be faster than the step.", "known_errors": ["Against 15 barriers of small molecules on Ru, Rh, Ir and NiAl, derived from measurements (three are those of functionals that match molecular beams, one of them RPBE), the mean absolute error was 0.41 eV (46% of the mean size) in rev-vdW-DF2, 0.50 (55%) in r²SCAN+rVV10, 0.35 (39%) in optB88-vdW and 0.16 (18%) in RPBE. On average rev-vdW-DF2 put the 7 from the gas 0.56 eV (77%) too low, the 5 splittings on the surface 0.29 eV (31%) too low and the 3 recombinations 0.28 eV (22%) too high. In rev-vdW-DF2, 29 differences between them of over 0.2 eV (0.87 on average) were 58% off, and 86% had the right sign. So rev-vdW-DF2 missed our pass mark (0.2 eV and 25%, with differences under 50% off and 85% right in sign). RPBE met it. Trends between faces are barely tested. No measured case had a halogen, a precursor or a large ligand, or was on Mo or a silicide.", "In all 26 whole reactions that were checked against tabulated enthalpies (of metal halides, carbonyls and RuO₄), all four methods put the way from the gaseous precursor to the film too far uphill, by a mean 1.6 to 1.9 eV a molecule (47% to 57% of the mean size). Their spread doesn't show this error, and how it's shared among the steps is unknown.", "That check is of clean faces. Among spectators only two values were checked, water's binding among O on Ru and CO's barrier to burning among O on Rh (with 0.44 of a layer, against the measured 0.5), and the mean absolute error was 0.18 eV (20% of the mean size) in rev-vdW-DF2, 0.33 (37%) in r²SCAN+rVV10, 0.18 (21%) in optB88-vdW and 0.27 (30%) in RPBE. These are too few for a pass.", "A lower arrangement may exist. A fragment that is no step's reactant has seldom had such a start.", "Of 161 random states and tops on covered faces, a search twice as long from another seed found one lower by over 0.1 eV for 29 (18%), by 1.12 eV at most, and only a higher one for 25. It found one for 1 of the 2 that had none.", "In 14 random cases with no spin in the narrower cells, VASP's r²SCAN+rVV10 gave the saddles' heights over their two ends within 0.008 eV of this program's on average (1.0% of their mean size), and 0.04 eV at worst."], "outcome": "The top is a saddle that was converged on DFT's forces, with a negative curvature along its mode. DFT relaxations from its two sides gave the structures before and after it. Those could stop at 0.05 eV/Å, so either may be a shelf and no true minimum.", "top_above_the_reactants_eV": {"covered": {"rev-vdW-DF2": 0.73, "r²SCAN+rVV10": 0.79, "optB88-vdW": 0.74, "RPBE": 0.83, "range": "0.10 eV, 13% of their mean size (0.06 eV without RPBE)"}, "clean": {"rev-vdW-DF2": 0.54, "r²SCAN+rVV10": 0.67, "optB88-vdW": 0.51, "RPBE": 0.46}}, "top_above_the_free_molecule_eV": {"covered": {"rev-vdW-DF2": -1.06, "r²SCAN+rVV10": -1.21, "optB88-vdW": -1.1, "RPBE": 0.32, "range": "1.53 eV, 166% of their mean size (0.15 eV without RPBE)", "signs": "differ, but only by RPBE's"}, "clean": {"rev-vdW-DF2": -1.24, "r²SCAN+rVV10": -1.28, "optB88-vdW": -1.28, "RPBE": -0.42}}, "rise_of_the_top_from_the_clean_face_eV": {"rev-vdW-DF2": 0.18, "r²SCAN+rVV10": 0.07, "optB88-vdW": 0.18, "RPBE": 0.73, "range": "0.66 eV, 228% of their mean size (0.11 eV without RPBE)", "signs": "agree"}, "entrance": "PET-MAD pressed the molecule through the layer onto the slab and lifted it off in several ways, and DFT relaxed only the highest point of the lowest one or two, with the height of its centre held and springs that keep its bonds from stretching far, which can raise it. A point whose layer then moved by over 0.8 Å is passed over, so the easiest way in may be lower. It lay 4.4 Å from the slab, and at -0.31 eV against the free molecule in rev-vdW-DF2. So no clear barrier over the gas was seen, but the potential may hide one further in.", "rates": {"about": "By transition-state theory, at kT/h over the highest in free energy of the top and the two sides, with no tunnelling, diffusion or count of equivalent paths. Where two fragments meet, a constant is per site, and is to be multiplied by both coverages. The adsorbate's atoms vibrate harmonically on a rigid slab, with imaginary modes and those under 50 cm⁻¹ raised to that, which understates the entropy of what is loosely bound. They leave out the layer's own vibrations and the entropy of its arrangements. The products apart have no energy here, so no rise to them is counted.", "°C": [200, 300, 400], "forward": {"rev-vdW-DF2_zero_point_change_to_the_top_eV": 0.02, "rev-vdW-DF2_prefactor_over_the_top_at_300_°C_per_s": "9.9e+11", "log10_rate_constant_per_s": {"rev-vdW-DF2": [4.0, 5.4, 6.4], "r²SCAN+rVV10": [3.4, 4.9, 5.9], "optB88-vdW": [3.9, 5.3, 6.3], "RPBE": [3.0, 4.5, 5.6], "range": [1.0, 0.9, 0.8], "range_without_RPBE": [0.6, 0.5, 0.5]}}, "from_the_gas": {"about": "Of an ideal gas that is trapped at every collision, and then either leaves or takes this step, on 15 sites a nm². It assumes a free way to where the path begins, which may be a ready hole in the layer, so the real chance may be orders of magnitude lower.", "collisions_per_site_and_s_at_10_Pa": [8400.0, 7600.0, 7000.0], "log10_chance_per_collision_if_the_way_in_is_free": {"rev-vdW-DF2": [0.0, 0.0, -0.1], "r²SCAN+rVV10": [0.0, 0.0, 0.0], "optB88-vdW": [0.0, 0.0, -0.1], "RPBE": [-11.2, -10.4, -9.8], "range": [11.2, 10.4, 9.8], "range_without_RPBE": [0.0, 0.0, 0.1]}}}, "in_rev-vdW-DF2": {"apart": {"Al(CH3)2Cl*": "Al to 4 Al and 1 Ru; C to 1 Al; Cl to 1 Al", "Al(CH3)2*": "Al to 4 Al and 1 Ru; C to 1 Al"}, "along_the_path": {"before": {"eV_against_the_top_on_the_structures_mesh": -0.12, "parting_Al1–Cl10_Å": 2.43, "bonded": "Al to 4 Al and 1 Ru; C to 1 Al; Cl to 1 Al"}, "top": {"eV_against_the_top_on_the_structures_mesh": 0.0, "parting_Al1–Cl10_Å": 3.02, "bonded": "Al to 4 Al and 1 Ru; C to 1 Al; Cl to 1 Al"}, "after": {"eV_against_the_top_on_the_structures_mesh": -0.28, "parting_Al1–Cl10_Å": 4.57, "bonded": "Al to 4 Al and 1 Ru; C to 1 Al; Cl to 1 Al"}}, "at_the_top": {"bonds_to_the_slab_Å": {"Al1–Ru(s)": [2.51], "Al1–Al(s)": [2.61, 2.77, 2.9, 3.07], "C2–Al(s)": [2.3], "Cl10–Al(s)": [2.37]}, "own_bonds_Å": {"Al1–C2": 2.09, "Al1–C6": 1.98}, "bader_charge_e": -0.37, "bader_charges_e": {"Al1": 2.0, "C2": -0.87, "C6": -0.7, "Cl10": -0.84}, "work_function_eV": {"the_layer_alone": 3.76, "with_it": 3.99}, "wavenumbers_cm-1": "58i 108 118 137 157 191 203 211 217 252 305 358 470 558 612 617 652 679 1183 1193 1395 1397 1407 1408 2914 2936 2975 3001 3019 3033", "to_the_nearest_spectators_Å": ["H4–H(l) 1.90", "Al1–C(l) 3.22"], "structure_Å": "Al1 0.00 0.00 1.50; C2 -0.41 1.91 2.24; H3 -0.52 2.97 1.94; H4 -1.28 1.67 2.87; H5 0.49 1.92 2.87; C6 0.30 -0.96 3.21; H7 1.38 -1.09 3.37; H8 -0.07 -0.32 4.04; H9 -0.18 -1.94 3.33; Cl10 2.78 1.08 1.98; Ru(s) -0.09 -0.21 -0.99; Al(s) -0.53 2.02 -0.06; Al(s) -2.39 -0.69 0.01; Al(s) 0.36 -2.45 -0.31; Al(s) 2.21 0.23 -0.15; H(l) -2.39 3.16 2.47; C(l) -3.08 -0.79 2.06"}}, "doubts": ["Some of these results are doubtful; see the notes after them."], "notes_on_the_results": {"doubts": ["The top had the program's warning on its electronic state: density in vacuum."]}, "run_times": ["a search for a fragment's layers with the learned potential PET-MAD (144 atoms): 2,945 s on 16 vCPUs (AMD EPYC).", "anneals by molecular dynamics, and relaxations with a learned potential, and not DFT (104 atoms): 141 s on one shared H100.", "relaxations with a learned potential, and not DFT (104 atoms): 1 s on one shared H100.", "rev-vdW-DF2 relaxation of a slab in our DFT code, 5 runs (104 atoms): 65 to 105 s each on 16 vCPUs (AMD EPYC, Intel Xeon).", "rev-vdW-DF2 single point on a slab in our DFT code, with a search for lower electronic states, 4 runs (104 to 114 atoms): 25 to 405 s each on 16 vCPUs (AMD EPYC, Intel Xeon).", "a search for a fragment's poses with the learned potential PET-MAD (94 atoms): 673 s on 16 vCPUs (AMD EPYC).", "a search for a step's saddles with the learned potential PET-MAD, 2 runs (94 to 114 atoms): 1,490 to 2,406 s each on 16 vCPUs (AMD EPYC).", "a search for a fragment's poses among spectators with the learned potential PET-MAD (114 atoms): 630 s on 16 vCPUs (AMD EPYC).", "rev-vdW-DF2 search for a saddle and its ends in our DFT code, with the learned potential PET-MAD choosing the steps (114 atoms): 1,485 s on 16 vCPUs (Intel Xeon).", "r²SCAN+rVV10 single point on a slab in our DFT code, with a search for lower electronic states, 2 runs (104 to 114 atoms): 244 to 363 s each on 16 vCPUs (Intel Xeon).", "optB88-vdW single point on a slab in our DFT code, with a search for lower electronic states, 2 runs (104 to 114 atoms): 58 to 67 s each on 16 vCPUs (Intel Xeon).", "RPBE single point on a slab in our DFT code, with a search for lower electronic states, 2 runs (104 to 114 atoms): 47 to 77 s each on 16 vCPUs (Intel Xeon).", "rev-vdW-DF2 force constants of an adsorbate by finite differences in our DFT code, 2 runs (114 atoms): 770 to 1,207 s each on 16 vCPUs (Intel Xeon)."]}